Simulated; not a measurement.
{"material": "amorphous SiO₂/largely crystalline HfO₂ with an oxide layer of 75% Ca and 25% Ti", "family": "dipole layers between amorphous silica and largely crystalline hafnia", "design": {"dopant": "Ti", "codopant": "Ca", "share": 75}, "added_cations_1e14_per_cm2": {"Ca": 5.44, "Ti": 1.81}, "method": "Learned potentials made this structure. NEP89 quenched the two films, and PET-MAD relaxed them, and then, with every mass set to 25 u, melted the middle of the stack at 5000 K, held it at 3200 K for 4.5 ps, cooled it to 1400 K in 9 ps and then to 100 K, and relaxed it. r²SCAN at 500 eV (PAW, Γ point, dipole correction) then relaxed it for up to 12 steps, towards 0.12 eV/Å. Atoms tagged 0 stayed where the potentials put them, and those tagged 2 moved as one body. The undoped stacks' and crystalline oxides' values were calculated beforehand in the DFT code, with the same PAW files. A threshold shift is the vacuum step of a blank, which is the same stack with a layer of HfO₂, less this stack's.", "check_against_measurements": "This method missed its check: for six elements, differences between mean shifts were 0.32 V off, where 0.25 was allowed and predicting no change gives 0.44. That supports a large change's direction, and not its size. The other quantities are unchecked. No measured shift was compared for Ca. Measured with Ti alone, in other stacks: about +0.25 V for 1 nm of its oxide (Maeng et al., Applied Physics Letters 96, 082905, 2010).", "limits": "There is no silicon channel, gate metal or fixed charge, and the layer was put at the interface by hand. The potentials have no explicit long-range electrostatics. PET-MAD's energies favour large dipoles more than r²SCAN's do, so it probably exaggerates differences between layers. The slab's free faces can set its gap. The melt's height is fixed by an assumed volume for each oxide, which the added thickness mostly repeats.", "note": "This is one small glass. Its step scatters from glass to glass by 0.6 to 1.2 V, depending on the layer, so only the mean of many is a prediction. A state's shares are as the DFT code divides it among the atoms, and another division would give other shares.", "zero_of_the_shifts": "The blank only adds HfO₂ to HfO₂, which should shift nothing, yet its vacuum step lies 0.26 ± 0.05 V from that of the stack with no layer, for an unknown cause. So the zero of these shifts is unsure by about that much, and those from the blank were mostly more negative than the measured ones.", "threshold_shift_of_all_cells_V": {"mean": -0.563, "standard_error": 0.072, "cells": 128, "mean_from_the_stack_with_no_layer": -0.298}, "r2SCAN": {"vacuum_step_hafnia_less_silica_eV": 0.91, "slab_gap_eV": 2.995, "highest_filled_state_shares": {"O": 0.93, "Si": 0.0, "Hf": 0.06, "Ca": 0.0, "Ti": 0.0}, "lowest_empty_state_shares": {"O": 0.2, "Si": 0.01, "Hf": 0.01, "Ca": 0.01, "Ti": 0.76}, "threshold_shift_V": -1.644, "largest_force_left_eV_per_angstrom": 0.106, "dopants": {"Ca": {"effective_coordination_number": 4.66, "oxygen_bond_angstrom": 2.359, "share_of_its_oxygens_on_Si": 0.64, "share_of_its_oxygens_on_Hf": 0.56}, "Ti": {"effective_coordination_number": 5.04, "oxygen_bond_angstrom": 1.913, "share_of_its_oxygens_on_Si": 0.36, "share_of_its_oxygens_on_Hf": 0.64}}, "Si_O_Si_bridges": 41, "oxygens_on_one_Si": 14, "O_O_bonds": 0}, "structure_from_the_learned_potentials": {"cell_angstrom": [10.5, 10.5, 29.0], "elements": "O O Si O O O O O O O Si O O O Si Si O O Si Si O O Si Si O O Si O Si Si O Si Si Si Si Si O Si Si O Si O Si O O O O O Si O O O O O O Si O O O O O O O Si O O Si O O O O O O Hf Hf Hf O O O Hf O O O O O Hf O O O Hf Hf Hf O O O Hf O O O O O Hf O O O O O O O Hf O O O O Hf O Hf O O Hf Hf O O O Hf O O O O O Hf O Hf Hf Hf Hf O Hf O O O Hf O Hf Ca O O Ti Ca Ca O O O O Ti Ca O Ca Ca O O O", "tags": "101000101101001011110110100000111000111111111010111100001000001000010111221122212111221111121222212112122121221211111212211122222221111211122221111111111111111111", "positions_angstrom": [[8.468, 8.902, 10.291], [10.096, 2.97, 6.335], [4.575, 10.399, 14.804], [10.276, 7.886, 8.458], [8.275, 9.634, 7.815], [0.673, 5.413, 7.577], [8.458, 5.258, 10.496], [6.567, 9.819, 5.67], [1.253, 6.364, 10.005], [3.584, 0.793, 13.793], [7.968, 6.648, 6.684], [7.204, 4.347, 13.541], [10.433, 0.871, 7.88], [6.603, 4.826, 8.676], [7.617, 8.99, 11.773], [10.237, 1.318, 6.325], [3.546, 1.979, 11.396], [8.204, 1.463, 14.353], [7.116, 0.911, 13.324], [1.733, 5.153, 10.979], [8.426, 7.992, 5.828], [2.408, 5.565, 12.347], [6.056, 3.674, 12.628], [3.906, 7.888, 8.234], [4.429, 7.189, 12.328], [9.047, 0.356, 5.701], [1.273, 0.52, 8.711], [5.052, 3.951, 6.855], [8.095, 9.594, 6.202], [8.754, 8.41, 8.767], [6.139, 4.101, 11.078], [5.118, 7.779, 11.017], [3.149, 2.652, 9.97], [2.573, 0.771, 6.171], [4.541, 2.48, 7.305], [5.128, 10.182, 6.335], [6.131, 10.386, 14.139], [1.166, 5.529, 15.412], [1.175, 9.884, 11.602], [7.962, 8.096, 13.019], [6.851, 5.255, 10.208], [6.048, 9.066, 11.357], [2.906, 0.821, 12.326], [2.764, 4.199, 10.125], [2.844, 9.846, 11.596], [2.347, 10.496, 7.606], [6.184, 2.054, 12.681], [4.578, 6.407, 8.085], [9.464, 3.978, 10.373], [0.337, 4.308, 11.185], [6.226, 6.692, 10.51], [8.894, 2.697, 11.133], [7.896, 7.128, 8.253], [5.435, 1.147, 7.017], [3.135, 2.264, 6.509], [9.962, 4.317, 7.297], [7.893, 0.11, 12.091], [4.354, 2.448, 8.912], [2.32, 7.533, 7.995], [6.473, 6.124, 6.327], [8.878, 5.3, 6.574], [1.109, 0.936, 5.49], [4.164, 8.257, 9.783], [0.96, 6.769, 8.471], [9.624, 3.639, 8.744], [4.681, 8.892, 7.22], [5.628, 5.337, 7.478], [1.842, 1.876, 9.369], [3.78, 10.468, 5.411], [1.246, 0.92, 12.346], [1.114, 4.267, 16.45], [0.688, 10.163, 9.982], [5.707, 5.708, 21.578], [6.962, 2.206, 23.16], [6.621, 4.832, 15.574], [7.677, 2.097, 19.677], [8.43, 5.71, 21.765], [5.708, 2.206, 21.577], [5.67, 0.457, 23.534], [2.284, 9.042, 19.438], [5.668, 7.462, 23.534], [6.537, 1.942, 17.784], [4.004, 3.958, 20.005], [3.869, 5.52, 17.941], [0.415, 3.958, 23.526], [9.546, 7.458, 22.052], [3.848, 2.318, 18.07], [1.475, 7.117, 18.826], [9.244, 4.042, 19.977], [5.038, 0.317, 18.184], [10.491, 3.881, 18.228], [6.964, 9.204, 23.16], [9.245, 0.551, 19.889], [3.182, 2.209, 21.774], [5.711, 9.203, 21.576], [9.545, 3.958, 22.052], [0.416, 0.457, 23.527], [5.191, 3.686, 16.136], [8.432, 9.207, 21.766], [6.722, 3.917, 19.602], [0.996, 7.015, 16.097], [4.294, 7.461, 22.064], [6.75, 5.361, 17.526], [8.112, 7.456, 23.582], [2.857, 3.958, 23.586], [0.563, 9.336, 18.118], [5.669, 3.96, 23.535], [1.079, 2.028, 17.961], [8.11, 3.958, 23.578], [1.707, 9.207, 23.159], [0.074, 5.384, 14.238], [0.415, 7.458, 23.527], [3.654, 7.525, 20.064], [2.767, 5.626, 14.958], [7.857, 5.657, 19.279], [6.38, 9.289, 17.81], [2.521, 2.144, 19.593], [0.458, 5.702, 21.57], [6.543, 7.106, 19.698], [1.708, 5.706, 23.158], [6.964, 5.708, 23.159], [4.6, 0.801, 16.128], [6.622, 0.404, 19.756], [9.332, 0.326, 16.872], [9.545, 0.459, 22.054], [3.18, 9.21, 21.774], [2.856, 0.459, 23.589], [3.181, 5.71, 21.772], [0.455, 2.206, 21.572], [8.111, 0.457, 23.581], [4.296, 0.459, 22.065], [3.997, 0.559, 19.955], [5.179, 3.978, 18.249], [10.105, 7.587, 17.582], [7.223, 8.903, 19.62], [4.297, 3.96, 22.062], [1.493, 0.417, 19.768], [8.06, 1.783, 16.445], [8.359, 3.642, 15.82], [0.457, 9.203, 21.572], [8.428, 2.207, 21.765], [1.709, 2.208, 23.158], [2.854, 7.458, 23.587], [2.778, 5.76, 19.584], [3.138, 2.735, 16.008], [9.046, 2.422, 18.136], [8.822, 7.818, 16.096], [3.934, 5.842, 13.5], [3.442, 7.422, 16.578], [9.327, 3.57, 13.666], [0.309, 8.822, 12.323], [4.31, 8.869, 15.073], [9.498, 5.638, 17.945], [8.967, 7.741, 19.428], [10.413, 0.573, 18.402], [9.95, 7.629, 14.046], [3.5, 9.381, 17.951], [6.718, 8.289, 15.304], [8.885, 0.842, 10.097], [1.527, 4.065, 19.47], [5.459, 6.32, 14.846], [4.627, 4.169, 13.224]]}, "structure_after_r2SCAN": {"cell_angstrom": [10.5, 10.5, 29.0], "elements": "O O Si O O O O O O O Si O O O Si Si O O Si Si O O Si Si O O Si O Si Si O Si Si Si Si Si O Si Si O Si O Si O O O O O Si O O O O O O Si O O O O O O O Si O O Si O O O O O O Hf Hf Hf O O O Hf O O O O O Hf O O O Hf Hf Hf O O O Hf O O O O O Hf O O O O O O O Hf O O O O Hf O Hf O O Hf Hf O O O Hf O O O O O Hf O Hf Hf Hf Hf O Hf O O O Hf O Hf Ca O O Ti Ca Ca O O O O Ti Ca O Ca Ca O O O", "tags": "101000101101001011110110100000111000111111111010111100001000001000010111221122212111221111121222212112122121221211111212211122222221111211122221111111111111111111", "positions_angstrom": [[8.477, 8.922, 10.271], [10.096, 2.97, 6.335], [4.576, 10.483, 14.678], [10.276, 7.886, 8.458], [8.275, 9.634, 7.815], [0.673, 5.413, 7.577], [8.441, 5.273, 10.483], [6.567, 9.819, 5.67], [1.21, 6.392, 10.009], [3.553, 0.892, 13.714], [7.968, 6.648, 6.684], [7.214, 4.391, 13.399], [10.433, 0.871, 7.88], [6.603, 4.826, 8.676], [7.597, 9.04, 11.73], [10.237, 1.318, 6.325], [3.479, 2.091, 11.366], [8.175, 1.585, 14.205], [7.097, 0.984, 13.205], [1.728, 5.163, 10.942], [8.426, 7.992, 5.828], [2.467, 5.536, 12.267], [6.011, 3.715, 12.57], [3.906, 7.888, 8.234], [4.392, 7.278, 12.255], [9.047, 0.356, 5.701], [1.273, 0.52, 8.711], [5.052, 3.951, 6.855], [8.095, 9.594, 6.202], [8.754, 8.41, 8.767], [6.032, 4.198, 11.033], [5.126, 7.844, 10.977], [3.113, 2.706, 9.917], [2.573, 0.771, 6.171], [4.541, 2.48, 7.305], [5.128, 10.182, 6.335], [6.12, 10.442, 13.998], [1.148, 5.65, 15.206], [1.186, 9.907, 11.57], [7.916, 8.133, 12.962], [6.834, 5.306, 10.198], [6.045, 9.145, 11.27], [2.869, 0.9, 12.261], [2.709, 4.248, 9.982], [2.851, 9.926, 11.53], [2.347, 10.496, 7.606], [6.146, 2.096, 12.538], [4.578, 6.407, 8.085], [9.449, 3.995, 10.364], [0.337, 4.303, 11.15], [6.242, 6.767, 10.455], [8.865, 2.72, 11.116], [7.896, 7.128, 8.253], [5.435, 1.147, 7.017], [3.135, 2.264, 6.509], [9.962, 4.317, 7.297], [7.9, 0.156, 12.014], [4.354, 2.448, 8.912], [2.32, 7.533, 7.995], [6.473, 6.124, 6.327], [8.878, 5.3, 6.574], [1.109, 0.936, 5.49], [4.154, 8.305, 9.754], [0.96, 6.769, 8.471], [9.624, 3.639, 8.744], [4.681, 8.892, 7.22], [5.628, 5.337, 7.478], [1.825, 1.893, 9.33], [3.78, 10.468, 5.411], [1.209, 0.947, 12.292], [1.078, 4.38, 16.216], [0.688, 10.16, 9.957], [5.666, 5.881, 21.331], [6.921, 2.379, 22.913], [6.686, 4.959, 15.421], [7.624, 2.276, 19.481], [8.389, 5.883, 21.518], [5.666, 2.379, 21.331], [5.629, 0.63, 23.288], [2.274, 9.246, 19.243], [5.627, 7.636, 23.287], [6.511, 2.114, 17.615], [3.956, 4.118, 19.762], [3.862, 5.692, 17.72], [0.374, 4.131, 23.279], [9.505, 7.631, 21.806], [3.823, 2.493, 17.827], [1.511, 7.293, 18.523], [9.202, 4.188, 19.739], [5.028, 0.49, 17.999], [10.436, 4.019, 17.987], [6.923, 9.378, 22.913], [9.163, 0.648, 19.652], [3.141, 2.382, 21.527], [5.669, 9.376, 21.329], [9.503, 4.131, 21.805], [0.375, 0.63, 23.28], [5.259, 3.815, 15.945], [8.391, 9.38, 21.519], [6.685, 4.107, 19.4], [0.934, 7.141, 15.87], [4.253, 7.634, 21.817], [6.75, 5.552, 17.331], [8.07, 7.629, 23.336], [2.815, 4.131, 23.339], [0.557, 9.502, 17.912], [5.627, 4.133, 23.288], [1.043, 2.182, 17.746], [8.068, 4.131, 23.331], [1.666, 9.38, 22.912], [0.078, 5.498, 14.016], [0.373, 7.631, 23.28], [3.624, 7.698, 19.821], [2.77, 5.766, 14.843], [7.846, 5.842, 19.106], [6.417, 9.503, 17.583], [2.479, 2.33, 19.35], [0.417, 5.875, 21.323], [6.555, 7.336, 19.453], [1.667, 5.879, 22.911], [6.922, 5.881, 22.912], [4.671, 0.942, 15.95], [6.56, 0.582, 19.572], [9.333, 0.472, 16.632], [9.504, 0.632, 21.807], [3.138, 9.384, 21.527], [2.814, 0.632, 23.342], [3.139, 5.883, 21.525], [0.414, 2.379, 21.325], [8.07, 0.63, 23.334], [4.255, 0.632, 21.818], [3.931, 0.728, 19.72], [5.155, 4.154, 18.044], [10.112, 7.732, 17.44], [7.26, 9.119, 19.441], [4.255, 4.133, 21.816], [1.435, 0.601, 19.56], [8.035, 1.898, 16.289], [8.412, 3.767, 15.686], [0.416, 9.376, 21.325], [8.387, 2.38, 21.518], [1.668, 2.38, 22.911], [2.813, 7.631, 23.34], [2.753, 5.922, 19.359], [3.221, 2.865, 15.728], [9.024, 2.531, 17.954], [8.794, 7.959, 15.985], [4.0, 5.917, 13.458], [3.278, 7.607, 16.472], [9.352, 3.646, 13.556], [0.324, 8.836, 12.265], [4.262, 8.967, 14.949], [9.486, 5.801, 17.767], [9.006, 7.894, 19.284], [10.389, 0.731, 18.204], [9.905, 7.723, 13.973], [3.472, 9.579, 17.742], [6.687, 8.418, 15.367], [8.929, 0.861, 10.086], [1.482, 4.25, 19.205], [5.495, 6.406, 14.638], [4.603, 4.176, 13.22]]}, "run_times": ["melt and quench of 2 cells with the learned potential PET-MAD, 64 runs (162 atoms): 3,599 to 6,695 s each on 4 vCPUs (AMD EPYC, Intel Xeon).", "r²SCAN relaxation, 128 runs (162 atoms): 122 to 796 s each on 16 vCPUs (AMD EPYC, Intel Xeon).", "HSE06 single point, 4 runs (162 atoms): 448 to 781 s each on 16 vCPUs (AMD EPYC, Intel Xeon)."]}